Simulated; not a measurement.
{"formula": "Co7Ni9", "space_group": "Pm-3m", "property": "relaxed structure and formation energy", "method": {"name": "r²SCAN", "program": "dft", "known_error": "On magnetic metals in our tests, it missed measured formation enthalpies by 0.08 eV per atom and volumes by 2% on average. Its competing phases and elements may have used any of our builds. Put on one zero, their energies agreed within 0.13 meV per atom in nine of ten, but about one magnetic run in fifty ended in another state."}, "notes": ["A learned potential took the relaxation's first steps, and DFT finished it. No distortion of lower symmetry was looked for, except any that an order of spins or orbitals brings, so the crystal may be unstable against one.", "The hull is built from a list of measured and predicted phases of these elements, in the same method. Most of those were relaxed by a learned potential and then loosely by DFT, which in a few left the potential's cell as it was.", "In our tests the cohesive energies of 22 transition metals missed by 0.4 eV per atom on average, and a compound carries its elements' errors in proportion.", "The states at the Fermi level are averaged over about 0.1 eV.", "A label such as Co1 counts that element's sites, in the structure's order.", "The formation energy is relative to ferromagnetic fcc Co (lower in r²SCAN than its usual form) and ferromagnetic fcc Ni.", "Our list of phases has no other structure of this formula, so none was compared.", "r²SCAN puts the magnetic metals Cr, Fe and Co too low in energy beside many of their compounds, so one that has been made can seem unstable, most of all where that element is among its competing phases. In our tests, the formation energies of CoSb, Co₂P, Zr₂Co, HfCo₂, FeGe, FeSi and Cr₃Si lay about 0.1 to 0.2 eV per atom above measured ones, but those of Pt's alloys with Cr or Fe (CrPt₃, FePt, FePt₃ and Fe₃Pt) lay about as far below.", "r²SCAN can give a metal moments that are too large, or that the real one lacks, and can choose the wrong order."], "caution": "Some of these results are doubtful; see the notes after them.", "structure": {"cell": {"a": 5.596}, "sites": [["Co", "1a", 0, 0, 0], ["Co", "3c", 0, 0.5, 0.5], ["Co", "3d", 0.5, 0, 0], ["Ni", "1b", 0.5, 0.5, 0.5], ["Ni", "8g", 0.2489, 0.2489, 0.2489]], "relaxed_in": "r²SCAN", "before_relaxation": {"source": "a guess, made by putting other elements into another crystal's structure, and relaxing or resizing it with learned potentials", "space_group": "Pm-3m", "cell": {"a": 5.585}, "sites": [["Co", "1a", 0, 0, 0], ["Co", "3c", 0, 0.5, 0.5], ["Co", "3d", 0.5, 0, 0], ["Ni", "1b", 0.5, 0.5, 0.5], ["Ni", "8g", 0.2488, 0.2488, 0.2488]]}}, "values": {"formation_energy_eV_per_atom": 0.119, "energy_above_hull_meV_per_atom": 141, "cohesive_energy_eV_per_atom": 4.57, "band_gap_eV": 0.0, "states_at_fermi_level_per_eV_per_atom": 1.02, "unenhanced_sommerfeld_coefficient_mJ_per_K2_per_mol_of_atoms": 2.4, "density_g_per_cm3": 8.92, "volume_Å3_per_atom": 10.95, "magnetic_order": "ferromagnetic", "kind_of_order_is_decided_in_this_method": true, "net_moment_μB_per_formula_unit": 20.41, "dimensions_of_bonding": 3, "is_polar": false, "nearest_neighbours_Å": {"Co–Ni": 2.41, "Ni–Ni": 2.43}, "neighbours": {"Co1": "8 Ni at 2.41 Å and 6 Co at 2.80 Å", "Co2": "10 Ni (8 at 2.43 and 2 at 2.80 Å) and 4 Co at 2.80 Å", "Co3": "8 Ni at 2.42 Å and 6 Co at 2.80 Å", "Ni1": "8 Ni at 2.43 Å and 6 Co at 2.80 Å", "Ni2": "7 Co (1 at 2.41, 3 at 2.42 and 3 at 2.43 Å) and 7 Ni (1 at 2.43, 3 at 2.79 and 3 at 2.81 Å)"}, "lowest_mixture_of_other_formulas": [{"formula": "CoNi", "space_group": "Pmma", "share_of_atoms": 0.839, "formation_energy_eV_per_atom": -0.024, "structure_is_from": "our own calculations"}, {"formula": "CoNi8", "space_group": "I4/mmm", "share_of_atoms": 0.161, "formation_energy_eV_per_atom": -0.007, "structure_is_from": "Alexandria"}], "energy_above_that_mixture_meV_per_atom": 141}, "notes_on_the_results": {"notes": ["In a separate calculation of its elastic constants at 0 K, a strain lowered the structure's energy, so it came out mechanically unstable. These values are for it undistorted.", "The relaxed crystal is itself among the listed phases, one built by analogy with a form of Fe₉Co₇."]}, "run_times": {"relaxation_and_ground_state": ["The learned potential PET-OMat, first guess at the structure, which DFT may not use (16 atoms): 9 s on 4 vCPUs (AMD EPYC).", "r²SCAN single point, 16 runs (16 atoms): from 11 s (256 k-points, light settings) to 66 s (256 k-points, spin-polarised, light settings) on 4 vCPUs (AMD EPYC), summing to 7.9 min.", "r²SCAN relaxation, 3 runs (16 atoms, 256 k-points, spin-polarised): from 10 s (5 steps) to 16 s (4 steps) on 16 vCPUs (AMD EPYC), summing to 39 s.", "r²SCAN relaxation, 2 runs (16 atoms, 256 k-points, spin-polarised, 4 steps): 4.7 min each on 16 vCPUs (AMD EPYC).", "r²SCAN single point, 4 runs (16 atoms, 500 k-points, spin-polarised): 2.2 to 3.6 min each on 16 vCPUs (AMD EPYC), summing to 12 min.", "r²SCAN single point with band energies (16 atoms, 500 k-points, bands at 68 k-points, spin-polarised): 23 s on 16 vCPUs (AMD EPYC).", "Together these used 6.4 vCPU-hours."]}}